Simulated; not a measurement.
{"formula": "CuAg3Zn4", "space_group": "P4/mmm", "property": "plasma frequency and Fermi velocity", "method": {"name": "r²SCAN", "program": "The DFT code and BoltzTraP2 26.3.1", "known_error": "In our tests on 28 metals, its plasma frequencies missed the measured ones by 13% in the median and were mostly too high, most of all in the magnets Fe and FeSn, at 1.7 and 2.6 times the measured."}, "notes": ["BoltzTraP2 interpolated the bands from 1088 irreducible k-points. The sums over the Fermi surface are at 300 K, without spin–orbit coupling. The plasma frequency is Drude's, unscreened. All electrons are taken to have one mean free path λ, which isn't calculated. Correlations that make electrons heavier are left out."], "values": {"plasma_frequency_eV": 8.65, "rms_fermi_velocity_1e5_m_per_s": 13.4, "resistivity_times_mean_free_path_1e-16_ohm_m2": 9.03, "lowest_plasma_frequency_eV": 8.36, "highest_plasma_frequency_eV": 8.79, "resistivity_times_mean_free_path_along_best_axis_1e-16_ohm_m2": 8.58, "resistivity_times_mean_free_path_along_worst_axis_1e-16_ohm_m2": 10.1}, "structure": {"cell": {"a": 2.968, "c": 13.389}, "sites": [["Cu", "1a", 0, 0, 0], ["Ag", "1b", 0, 0, 0.5], ["Ag", "2g", 0, 0, 0.2368], ["Zn", "2h", 0.5, 0.5, 0.1049], ["Zn", "2h", 0.5, 0.5, 0.3683]], "relaxed_in": "r²SCAN", "starting_structure": "a calculated one from the Alexandria database"}, "ground_state": {"method": "r²SCAN", "program": "dft", "energy_above_hull_meV_per_atom": 24, "magnetic_order": "none"}, "notes_on_the_results": {"notes": ["The plasma frequency is 8.79 eV in the ab plane and 8.36 along c, with a root mean square of 8.65. On their own k-mesh, these sums have 0.24 states per eV and atom at the Fermi level.", "The resistivity times λ is 8.58 × 10⁻¹⁶ Ω m² in the ab plane and 10.1 along c, with a harmonic mean of 9.03."]}, "run_times": {"this_property": ["r²SCAN single point with band energies, 2 runs (8 atoms, 507 k-points): 17 s (bands at 84 k-points) and 24 s (bands at 180 k-points) on 4 vCPUs (AMD EPYC).", "r²SCAN single point with band energies, 5 runs (8 atoms, 507 k-points): from 8 s (bands at 432 k-points) to 24 s (bands at 1,088 k-points) on 16 vCPUs (AMD EPYC), summing to 69 s.", "BoltzTraP2, band interpolation and Boltzmann transport, 4 runs (8 atoms, 6 bands): from 13 s (84 irreducible k-points) to 23 s (1,088 irreducible k-points) on 4 vCPUs, summing to 67 s.", "Together these used 26 vCPU-minutes."]}}